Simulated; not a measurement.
{"formula": "SrNbVO6", "space_group": "P3", "property": "Seebeck coefficient against doping and temperature", "of": {"carriers": "holes"}, "method": {"name": "Boltzmann equation at a constant relaxation time, on r²SCAN's bands with spin–orbit coupling", "program": "The DFT code and BoltzTraP2 26.3.1", "known_error": "In our only tests with gaps over 1 eV in r²SCAN, on three oxides and TiCoSb, whose gaps reach 2.2 eV, it fell short of all 14 measured coefficients, typically by a third."}, "notes": ["BoltzTraP2 interpolated the bands from 132 k-points that symmetry leaves distinct, and misses further points near the edges by about 3 meV.", "Each mass is that of one parabolic band with as many holes and the same conductivity or Seebeck coefficient.", "The values without an axis are for grains of all orientations side by side.", "While one sign of carrier conducts, the coefficient depends on how the relaxation time changes with energy, and not on its length. The second set of values has scattering in proportion to the density of states, which in doped crystals missed measurements by more, nearly always falling short, and sometimes had the wrong sign.", "Doping only moves the Fermi level in the static crystal's bands, which is crude at 10²¹ per cm³. Phonon drag and polarons are left out, and whether the crystal can be so doped or so heated isn't calculated.", "The remaining notes are on the crystal's structure and ground state.", "In our tests on thirteen oxides of pentavalent V, the gap in r²SCAN was from 13% narrower than the measured one to 30% wider, and more often wider."], "caution": "Some of these results are doubtful; see the notes after them.", "structure": {"cell": {"a": 5.161, "c": 5.337}, "sites": [["Sr", "1a", 0, 0, 0], ["Nb", "1b", "1/3", "2/3", 0.4476], ["V", "1c", "2/3", "1/3", 0.5534], ["O", "3d", 0.3841, 0.0158, 0.2974], ["O", "3d", 0.3946, 0.3824, 0.704]], "relaxed_in": "r²SCAN", "starting_structure": "a calculated one from the Alexandria database"}, "values": {"net_doping_per_cm3": [1e+18, 1e+19, 1e+20, 1e+21], "seebeck_coefficient_microvolt_per_K": {"300 K": [804, 605, 408, 215], "600 K": [872, 674, 475, 278], "900 K": [904, 706, 507, 309]}, "seebeck_coefficient_with_scattering_by_density_of_states_microvolt_per_K": {"300 K": [735, 537, 340, 156], "600 K": [839, 641, 443, 249], "900 K": [889, 691, 493, 296]}, "seebeck_coefficient_by_axis_microvolt_per_K": {"a": {"300 K": [804, 605, 407, 214], "600 K": [872, 674, 476, 278], "900 K": [905, 706, 508, 310]}, "c": {"300 K": [804, 606, 408, 216], "600 K": [871, 673, 474, 277], "900 K": [900, 702, 504, 305]}}, "conductivity_over_relaxation_time_1e18_per_ohm_m_s": {"300 K": [0.0066, 0.066, 0.65, 6.0], "600 K": [0.0041, 0.041, 0.4, 3.9], "900 K": [0.003, 0.03, 0.3, 3.0]}, "conductivity_over_relaxation_time_by_axis_1e18_per_ohm_m_s": {"a": {"300 K": [0.0076, 0.076, 0.75, 6.9], "600 K": [0.0047, 0.047, 0.47, 4.5], "900 K": [0.0035, 0.035, 0.35, 3.4]}, "c": {"300 K": [0.0045, 0.045, 0.45, 4.1], "600 K": [0.0028, 0.028, 0.28, 2.7], "900 K": [0.0021, 0.021, 0.21, 2.0]}}, "fermi_level_below_the_valence_band_top_eV": {"300 K": [-0.18, -0.12, -0.06, 0.0], "600 K": [-0.43, -0.31, -0.19, -0.07], "900 K": [-0.69, -0.51, -0.33, -0.15]}, "conductivity_mass_in_electron_masses": {"300 K": [4.3, 4.3, 4.3, 4.7], "600 K": [6.9, 7.0, 7.0, 7.3], "900 K": [9.2, 9.2, 9.3, 9.5]}, "seebeck_mass_in_electron_masses": {"300 K": [11, 11, 11, 11], "600 K": [9.4, 9.4, 9.4, 9.2], "900 K": [8.0, 8.0, 8.0, 7.8]}, "highest_power_factor_over_relaxation_time_1e10_W_per_m_K2_s": {"300 K": 28, "600 K": 30, "900 K": 28}, "doping_at_that_power_factor_per_cm3": {"300 K": 1e+21, "600 K": 1e+21, "900 K": 1e+21}, "seebeck_coefficient_at_that_power_factor_microvolt_per_K": {"300 K": 215, "600 K": 278, "900 K": 309}, "gap_of_these_bands_eV": 3.22}, "ground_state": {"method": "r²SCAN", "program": "dft", "energy_above_hull_meV_per_atom": 47, "magnetic_order": "none"}, "notes_on_the_results": {"notes": ["The bands have a gap of 3.22 eV, against a gap of 3.23 eV without spin–orbit coupling.", "Within 0.3 eV of their top, the valence bands have maxima at L (3 valleys), at a point near k = (0.51, −0.39, 0.07) (6 valleys), at Γ (one valley, 0.04 eV lower), at Γ (one valley, 0.10 eV lower) and further off at other points. Here k is in the reciprocal axes of the conventional cell. Valleys with a barrier of under 15 meV between them count as one.", "The highest power factor is sought among the dopings of 10¹⁷ to 10²¹ per cm³ that give the coefficient the carriers' own sign, and leave the Fermi level within 0.5 eV of the gap. At 300, 600 and 900 K it is still rising at one of those limits."]}, "run_times": {"this_property": ["r²SCAN+SOC single point with band energies, 2 runs (9 atoms, 81 k-points): 8 s (bands at 60 k-points) and 11 s (bands at 100 k-points) on 16 vCPUs (AMD EPYC).", "BoltzTraP2, band interpolation and Boltzmann transport (9 atoms, 20 bands, 132 irreducible k-points): 12 s on 4 vCPUs (AMD EPYC).", "BoltzTraP2, band interpolation and search for valleys (9 atoms, 20 bands, 132 irreducible k-points): 3 s on 4 vCPUs (AMD EPYC).", "Together these used 6.1 vCPU-minutes."]}}